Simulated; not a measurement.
{"formula": "Ti5NbAl6", "space_group": "Immm", "property": "electric field gradients and quadrupole couplings", "method": {"name": "r²SCAN", "program": "dft", "known_error": "In our tests on 74 crystals, none a known magnet or with a U, 83 quadrupole couplings lay typically 10% from the measured ones, but small ones can be far off, and in four salts with nearly degenerate d orbitals Fe's Mössbauer splittings were mostly 1.6 to 3 times too large."}, "notes": ["The gradients are for atoms at rest. Vzz is the tensor's principal value of largest size. A coupling is the size of eQVzz/h, for the isotope's tabulated quadrupole moment Q (Stone, IAEA, INDC(NDS)-0833, 2021). A site's number counts its element's sites in the structure's order.", "The gradients are those of the magnetic state, whose order, uneven filling of the orbitals or slight distortion can give a site a gradient or an asymmetry that the structure's symmetry forbids. Where it makes a site's atoms differ, the largest is given. An NQR line leaves out the hyperfine field of that order, which would split it."], "caution": "Some of these results are doubtful; see the notes after them.", "values": {"sites": {"Ti1": {"Vzz_1e21_V_per_m2": 3.19, "asymmetry": 0.04, "isotope": "49Ti", "quadrupole_coupling_size_MHz": 19.0, "highest_NQR_line_MHz": 4.08}, "Ti2": {"Vzz_1e21_V_per_m2": 2.92, "asymmetry": 0.01, "isotope": "49Ti", "quadrupole_coupling_size_MHz": 17.5, "highest_NQR_line_MHz": 3.74}, "Ti3": {"Vzz_1e21_V_per_m2": 2.23, "asymmetry": 0.03, "isotope": "49Ti", "quadrupole_coupling_size_MHz": 13.3, "highest_NQR_line_MHz": 2.85}, "Nb": {"Vzz_1e21_V_per_m2": 2.53, "asymmetry": 0.17, "isotope": "93Nb", "quadrupole_coupling_size_MHz": 19.6, "highest_NQR_line_MHz": 3.25}, "Al1": {"Vzz_1e21_V_per_m2": -2.55, "asymmetry": 0.08, "Vzz_axis": "along b", "isotope": "27Al", "quadrupole_coupling_size_MHz": 9.05, "highest_NQR_line_MHz": 2.71}, "Al2": {"Vzz_1e21_V_per_m2": -2.48, "asymmetry": 0.03, "Vzz_axis": "along b", "isotope": "27Al", "quadrupole_coupling_size_MHz": 8.78, "highest_NQR_line_MHz": 2.63}}}, "structure": {"cell": {"a": 3.974, "b": 8.185, "c": 11.936}, "sites": [["Ti", "2a", 0, 0, 0], ["Ti", "4i", 0, 0, 0.3334], ["Ti", "4j", 0.5, 0, 0.1669], ["Nb", "2d", 0.5, 0, 0.5], ["Al", "4h", 0, 0.2514, 0.5], ["Al", "8l", 0, 0.2493, 0.1675]], "relaxed_in": "r²SCAN", "starting_structure": "a guess, made by putting other elements into another crystal's structure, and relaxing or resizing it with learned potentials"}, "ground_state": {"method": "r²SCAN", "program": "dft", "energy_above_hull_meV_per_atom": 0, "magnetic_order": "ferrimagnetic", "kind_of_order_is_decided_in_this_method": false}, "notes_on_the_results": {"notes": ["By Löwdin's projections, Al1's p orbital along the axis of Vzz holds 0.97 electrons, and the two across it 0.75 each on average; Al2's p orbital along the axis of Vzz holds 0.98 electrons, and the two across it 0.76 each on average. These counts move charge from anions to cations, so they compare only between sites with like neighbours, and to about 0.03 electron. In our tests such counts followed large changes of a gradient, but not always those of about 10%.", "At Ti1, Ti2, Ti3 and Nb, a coarser mesh of k-points may change the gradient by up to a quarter, or by 0.04 × 10²¹ V/m² where it is small.", "The remaining notes are on the crystal's structure and ground state.", "The magnetic order is undecided, since the lowest states are too close to rank with confidence. Only some starts reach its moments, and DFT often gives such a metal moments that the real one lacks, so this one's may not be real."]}, "run_times": {"this_property": ["r²SCAN single point with electric field gradients, 2 runs (12 atoms, spin-polarised): 31 s (432 k-points) and 62 s (1,080 k-points) on 16 vCPUs (AMD EPYC).", "r²SCAN single point (12 atoms, 432 k-points, spin-polarised): 46 s on 16 vCPUs (AMD EPYC).", "Together these used 37 vCPU-minutes."]}}